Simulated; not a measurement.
{"formula": "V3CrNi12", "space_group": "P4/mmm", "property": "relaxed structure and formation energy", "method": {"name": "r²SCAN", "program": "dft", "known_error": "On magnetic metals in our tests, it missed measured formation enthalpies by 0.08 eV per atom and volumes by 2% on average. Its competing phases and elements may have used any of our builds. Put on one zero, their energies agreed within 0.13 meV per atom in nine of ten, but about one magnetic run in fifty ended in another state."}, "notes": ["A learned potential took the relaxation's first steps, and DFT finished it. No distortion of lower symmetry was looked for, except any that an order of spins or orbitals brings, so the crystal may be unstable against one.", "The hull is built from a list of measured and predicted phases of these elements, in the same method. Most of those were relaxed by a learned potential and then loosely by DFT, which in a few left the potential's cell as it was.", "In our tests the cohesive energies of 22 transition metals missed by 0.4 eV per atom on average, and a compound carries its elements' errors in proportion.", "The states at the Fermi level are averaged over about 0.1 eV.", "A label such as V1 counts that element's sites, in the structure's order.", "The formation energy is relative to bcc V, antiferromagnetic bcc Cr and ferromagnetic fcc Ni.", "Our list of phases has no other structure of this formula, so none was compared.", "r²SCAN puts the magnetic metals Cr, Fe and Co too low in energy beside many of their compounds, so one that has been made can seem unstable, most of all where that element is among its competing phases. In our tests, the formation energies of CoSb, Co₂P, Zr₂Co, HfCo₂, FeGe, FeSi and Cr₃Si lay about 0.1 to 0.2 eV per atom above measured ones, but those of Pt's alloys with Cr or Fe (CrPt₃, FePt, FePt₃ and Fe₃Pt) lay about as far below.", "r²SCAN can give a metal moments that are too large, or that the real one lacks, and can choose the wrong order."], "caution": "Some of these results are doubtful; see the notes after them.", "values": {"formation_energy_eV_per_atom": -0.128, "energy_above_hull_meV_per_atom": 40, "cohesive_energy_eV_per_atom": 4.71, "band_gap_eV": 0.0, "states_at_fermi_level_per_eV_per_atom": 0.77, "unenhanced_sommerfeld_coefficient_mJ_per_K2_per_mol_of_atoms": 1.81, "density_g_per_cm3": 8.59, "volume_Å3_per_atom": 10.99, "magnetic_order": "ferromagnetic", "kind_of_order_is_decided_in_this_method": false, "net_moment_μB_per_formula_unit": 5.39, "dimensions_of_bonding": 3, "is_polar": false, "nearest_neighbours_Å": {"V–Ni": 2.42, "Ni–Ni": 2.47, "Cr–Ni": 2.5}, "neighbours": {"V1 and V2": "12 Ni at 2.42 to 2.53 Å [cuboctahedron]", "Cr": "12 Ni (4 at 2.50 and 8 at 2.54 Å) [cuboctahedron]", "Ni1, Ni3 and Ni4": "8 Ni at 2.47 to 2.50 Å and 4 V at 2.49 to 2.53 Å [cuboctahedron]", "Ni2": "4 Cr at 2.50 Å and 8 Ni at 2.54 Å [cuboctahedron]", "Ni5": "2 V at 2.42 Å, 8 Ni (2 at 2.48, 4 at 2.50 and 2 at 2.54 Å) and 2 Cr at 2.54 Å [cuboctahedron]"}, "shortest_distances_of_other_pairs_Å": {"V–Cr": 3.48, "V–V": 3.53, "Cr–Cr": 3.53}, "lowest_mixture_of_other_formulas": [{"formula": "VNi3", "space_group": "I4/mmm", "share_of_atoms": 0.75, "formation_energy_eV_per_atom": -0.223, "structure_is_from": "the Materials Project"}, {"formula": "Ni", "share_of_atoms": 0.188}, {"formula": "Cr", "share_of_atoms": 0.062}], "energy_above_that_mixture_meV_per_atom": 40}, "structure": {"cell": {"a": 3.532, "c": 14.096}, "sites": [["V", "1a", 0, 0, 0], ["V", "2g", 0, 0, 0.2532], ["Cr", "1b", 0, 0, 0.5], ["Ni", "1c", 0.5, 0.5, 0], ["Ni", "1d", 0.5, 0.5, 0.5], ["Ni", "2h", 0.5, 0.5, 0.2471], ["Ni", "4i", 0, 0.5, 0.1247], ["Ni", "4i", 0, 0.5, 0.3706]], "relaxed_in": "r²SCAN", "before_relaxation": {"source": "a calculated one from the Alexandria database", "space_group": "P4/mmm", "cell": {"a": 3.564, "c": 14.263}, "sites": [["V", "1a", 0, 0, 0], ["V", "2g", 0, 0, 0.2533], ["Cr", "1b", 0, 0, 0.5], ["Ni", "1c", 0.5, 0.5, 0], ["Ni", "1d", 0.5, 0.5, 0.5], ["Ni", "2h", 0.5, 0.5, 0.2477], ["Ni", "4i", 0, 0.5, 0.1243], ["Ni", "4i", 0, 0.5, 0.3716]]}}, "notes_on_the_results": {"notes": ["The magnetic order is undecided, since the lowest states are too close to rank with confidence."]}, "run_times": {"relaxation_and_ground_state": ["The learned potential PET-OMat, first guess at the structure, which DFT may not use (16 atoms): 11 s on 4 vCPUs (AMD EPYC).", "r²SCAN single point, 3 runs (16 atoms): from 25 s (50 k-points, spin-polarised) to 49 s (256 k-points, spin-polarised, light settings) on 4 vCPUs (Intel Xeon), summing to 1.7 min.", "r²SCAN single point, 9 runs (spin-polarised): from 19 s (32 atoms, 128 k-points, light settings) to 9.0 min (64 atoms, 338 k-points) on 16 vCPUs, summing to 21 min.", "r²SCAN relaxation, 3 runs (spin-polarised): from 43 s (16 atoms, 256 k-points, 6 steps) to 6.5 min (64 atoms, 121 k-points, 4 steps) on 16 vCPUs (Intel Xeon), summing to 8.5 min.", "r²SCAN single point, 4 runs (spin-polarised, light settings): from 63 s to 9.9 min (both of those: 32 atoms, 128 k-points) on 16 vCPUs, summing to 19 min.", "r²SCAN single point with band energies (16 atoms, 1,352 k-points, bands at 141 k-points, spin-polarised): 1.9 min on 16 vCPUs (Intel Xeon).", "Together these used 13 vCPU-hours."]}}